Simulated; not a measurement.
{"formula": "Hf8C5N3", "space_group": "R-3m", "property": "surface energy and work function", "of": {"face": "(0 0 0 1)", "terminations": ["CN (out of CN3), with 4 Hf at 1.34 Å beneath it as cut", "2 N (out of CN3), with 4 Hf at 1.34 Å beneath it as cut"]}, "method": {"name": "r²SCAN on a slab", "program": "dft", "known_error": "In our r²SCAN tests, work functions were 0.2 eV too low on average and up to 0.7 (37 faces of 16 crystals), and five elements' mean surface energies within 21% of measurement; compounds' are untested."}, "notes": ["The surface stress is rough: in our test on one face of a metal, it went from 0.8 to 1.9 N/m with the mesh and the thickness.", "The cut shares one plane's atoms unevenly between the two sides, and a face that ends in a whole plane can have very different values.", "The cut breaks 32.7 Hf–Hf (3.27 to 3.29 Å), 24.6 Hf–N (2.31 Å) and 8.2 Hf–C (2.30 Å) bonds per nm², for the two new faces together.", "The slab's two sides differ, so its energy and stress are their means, and any pair of numbers is in the order of the terminations.", "The slab is bare and stoichiometric. A learned potential (PET-OMat) chose its cut and starting positions, from which r²SCAN relaxed it, with its middle held. A reconstruction may have been missed, and no other thickness was tried.", "The values leave out spin–orbit coupling."], "values": {"mean_surface_energy_J_per_m2": 3.4, "work_function_eV": [5.47, 5.06], "mean_tensile_surface_stress_averaged_over_directions_N_per_m": -1.4, "outer_atoms_move_out_from_slab_middle_A": [{"C": -0.26, "N": -0.36}, {"N": -0.34}]}, "structure": {"cell": {"a": 6.505, "c": 15.935}, "sites": [["Hf", "6c", 0, 0, 0.2484], ["Hf", "18h", 0.166, 0.834, 0.084], ["C", "3a", 0, 0, 0], ["C", "3b", 0, 0, 0.5], ["C", "9d", 0.5, 0, 0.5], ["N", "9e", 0.5, 0, 0]], "relaxed_in": "r²SCAN", "starting_structure": "a guess, made by putting other elements into another crystal's structure, and relaxing or resizing it with learned potentials", "slab": {"atoms": 32, "thickness_A": 10.6, "surface_cell": {"a": 6.51, "b": 6.51, "gamma": 120.0}}}, "ground_state": {"method": "r²SCAN", "program": "dft", "energy_above_hull_meV_per_atom": 5, "magnetic_order": "none"}, "notes_on_the_results": {"notes": ["Another cut of this face gives 3.86 J/m², as the mean of its two sides."]}, "run_times": {"this_property": ["The learned potential PET-OMat, first guess at the structure, which DFT may not use (16 atoms): 7 s on 4 vCPUs (AMD EPYC).", "The learned potential PET-OMat, screening and relaxations of candidate slabs, 3 runs (at most 112 atoms): from 31 s (1 face) to 82 s (12 faces) on 16 vCPUs, summing to 2.4 min.", "r²SCAN relaxation in a fixed cell, 4 runs (36 k-points, cell with vacuum, 5 steps): from 73 s (32 atoms) to 2.0 min (48 atoms) on 16 vCPUs (Intel Xeon), summing to 5.8 min.", "r²SCAN single point, 7 runs: from 28 s (16 atoms, 1,053 k-points) to 3.0 min (48 atoms, 81 k-points, cell with vacuum) on 16 vCPUs (Intel Xeon), summing to 12 min.", "Together these used 5.3 vCPU-hours.", "These runs were for 4 cuts of its faces together."]}}